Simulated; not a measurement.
{"formula": "PaOSCl", "space_group": "R3m", "property": "refractive index and optical absorption", "method": {"name": "r²SCAN+rVV10 by independent particles, moved to HSE06's gap, without excitons, local fields, phonons or spin–orbit coupling", "program": "dft", "known_error": "In our tests on 54 crystals with direct gaps over 1.2 eV, it missed the refractive index measured below the gap by 3% on average, while Abbe numbers were about a quarter too high, and absorption near the edge was often only half the measured."}, "notes": ["Local fields would lower the index and the absorption most for light polarised perpendicular to its layers. In our tests on four layered semiconductors, that index less the one within the layers was 0.2 to 0.6 too high, so a large birefringence may be half the real one, and a small one many times too small or of the wrong sign. If p, d or f levels of Pa form a band edge, spin–orbit coupling mixes them, which can brighten a weak or forbidden transition, though not one that parity forbids. r²SCAN+rVV10 misplaces the f levels of Pa, so the transitions from or to them are unreliable.", "The onsets share the error of HSE06's gap. In our three tests on gaps that end in an empty f level, HSE06 without spin–orbit coupling lay 0 to 1.1 eV above the measured optical gap.", "Coordinates of k are in the reciprocal axes of the conventional cell.", "The remaining notes are on the crystal's structure and ground state.", "Few compounds of Pa have been made, so a missing competing phase is likelier than usual.", "Where empty 5f levels set the gap, that in r²SCAN+rVV10 can be far narrower than a hybrid functional's, and we haven't tested it against measurement.", "With spin–orbit coupling a gap in r²SCAN+rVV10 is usually too narrow, so it needn't be nearer the real one than the gap without."], "caution": "Some of these results are doubtful; see the notes after them.", "values": {"refractive_index_at_long_wavelengths": 2.48, "electronic_permittivity": 6.13, "refractive_index_at_589_nm": 2.7, "refractive_index_at_589_nm_by_polarisation": {"across c": 2.81, "along c": 2.46}, "birefringence_at_long_wavelengths": 0.264, "birefringence_at_589_nm": 0.353, "abbe_number": 7.2, "onset_of_direct_absorption_at_1_per_μm_eV": 3.01, "onset_above_band_gap_eV": 0.22, "onset_of_direct_absorption_at_10_per_μm_eV": 3.09, "direct_absorption_at_589_nm_per_μm": 0, "efficiency_of_an_ideal_solar_cell_0.5_μm_thick_by_direct_absorption_percent": 4.1}, "structure": {"cell": {"a": 3.815, "c": 19.823}, "sites": [["Pa", "3a", 0, 0, 0], ["O", "3a", 0, 0, 0.3228], ["S", "3a", 0, 0, 0.7499], ["Cl", "3a", 0, 0, 0.565]], "relaxed_in": "r²SCAN+rVV10", "starting_structure": "a calculated one from the Alexandria database"}, "ground_state": {"method": "r²SCAN+rVV10", "program": "dft", "energy_above_hull_meV_per_atom": 8, "magnetic_order": "none"}, "notes_on_the_results": {"notes": ["Every transition is moved up by 0.93 eV, which makes the least direct gap 3.01 eV, as in HSE06. The band gap in HSE06 is 2.79 eV, and without phonons nothing is absorbed between the two.", "The transition across r²SCAN+rVV10's least direct gap, at a point near k = (0.08, 0.08, 0), is weak: its Kane energy 2|p|²/m is 0.20 eV, as a mean over polarisations (0.17 across c and 0.26 along c). The first transition at that point whose mean Kane energy is 1 eV or more lies 2.98 eV higher. But absorption is strong just above that gap, so the transition across the least direct gap doesn't describe the edge.", "Up to 10 eV, the mean ε₂, smoothed by 0.1 eV, has 6 peaks, of which the lowest in energy and the most prominent are 9.7 at 3.8 eV, 4.9 at 5.5 eV, 4.9 at 7.6 eV and 5.6 at 9.4 eV.", "Sunlight (AM1.5G) offers 3.2 mA/cm² above the band gap of 2.79 eV, of which a film 500 nm thick on a mirror, with no reflection at its front, absorbs 1.8 by direct transitions. With only the radiative loss of a perfect absorber with that gap, a film's efficiency would be 4.1%.", "Spin–orbit coupling, which is left out, narrows the least direct gap by 0.22 eV, and may move the onsets by as much. A solar cell's efficiency could be far from this one."]}, "run_times": {"this_property": ["HSE06 single point with band energies (4 atoms, 108 k-points, bands at 7 k-points): 27 s on 16 vCPUs (Intel Xeon).", "r²SCAN+rVV10 single point with independent-particle optics (4 atoms, 242 k-points, 121-point k-mesh for the optics, 45 bands, k·p interpolation between the k-points): 23 s on 4 vCPUs (Intel Xeon).", "r²SCAN+rVV10 single point with independent-particle optics (4 atoms, 242 k-points, 1 k-point for the optics, 20 empty bands): 27 s on 4 vCPUs (Intel Xeon).", "Together these used 11 vCPU-minutes."]}}